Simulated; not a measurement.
{"formula": "MoCoP2", "space_group": "Pnma", "property": "relaxed structure and formation energy", "method": {"name": "r²SCAN", "program": "dft", "known_error": "On compounds other than oxides and halides in our tests, it missed measured formation enthalpies by 0.06 eV per atom and volumes by 1.6% on average. Its competing phases and elements may have used any of our builds. Put on one zero, their energies agreed within 0.13 meV per atom in nine of ten, but about one magnetic run in fifty ended in another state."}, "notes": ["A learned potential took the relaxation's first steps, and DFT finished it. No distortion of lower symmetry was looked for, except any that an order of spins or orbitals brings, so the crystal may be unstable against one.", "The hull is built from a list of measured and predicted phases of these elements, in the same method. Most of those were relaxed by a learned potential and then loosely by DFT, which in a few left the potential's cell as it was.", "In our tests the cohesive energies of 22 transition metals missed by 0.4 eV per atom on average, and a compound carries its elements' errors in proportion.", "The states at the Fermi level are averaged over about 0.1 eV.", "A label such as P1 counts that element's sites, in the structure's order.", "The formation energy is relative to bcc Mo, ferromagnetic fcc Co (lower in r²SCAN than its usual form) and black P (measured enthalpies usually start from red P or else from white P, which lies higher).", "r²SCAN puts the magnetic metals Cr, Fe and Co too low in energy beside many of their compounds, so one that has been made can seem unstable, most of all where that element is among its competing phases. In our tests, the formation energies of CoSb, Co₂P, Zr₂Co, HfCo₂, FeGe, FeSi and Cr₃Si lay about 0.1 to 0.2 eV per atom above measured ones, but those of Pt's alloys with Cr or Fe (CrPt₃, FePt, FePt₃ and Fe₃Pt) lay about as far below."], "caution": "Some of these results are doubtful; see the notes after them.", "structure": {"cell": {"a": 5.281, "b": 3.244, "c": 11.871}, "sites": [["Mo", "4c", 0.0095, 0.25, 0.169], ["Co", "4c", 0.0065, 0.25, 0.4126], ["P", "4c", 0.1398, 0.25, 0.6899], ["P", "4c", 0.2002, 0.25, 0.9636]], "relaxed_in": "r²SCAN", "before_relaxation": {"source": "a calculated one from the Alexandria database", "space_group": "Pnma", "cell": {"a": 5.31, "b": 3.261, "c": 11.921}, "sites": [["Mo", "4c", 0.0119, 0.25, 0.1684], ["Co", "4c", 0.0101, 0.25, 0.4122], ["P", "4c", 0.1383, 0.25, 0.6904], ["P", "4c", 0.1984, 0.25, 0.964]]}}, "values": {"formation_energy_eV_per_atom": -0.588, "energy_above_hull_meV_per_atom": 32, "cohesive_energy_eV_per_atom": 4.87, "band_gap_eV": 0.0, "states_at_fermi_level_per_eV_per_atom": 0.24, "unenhanced_sommerfeld_coefficient_mJ_per_K2_per_mol_of_atoms": 0.57, "density_g_per_cm3": 7.08, "volume_Å3_per_atom": 12.71, "magnetic_order": "none", "dimensions_of_bonding": 3, "is_polar": false, "nearest_neighbours_Å": {"Co–P": 2.17, "Mo–P": 2.46}, "neighbours": {"Mo": "7 P at 2.46 to 2.64 Å, 3 Co (1 at 2.80, 1 at 2.83 and 1 at 2.89 Å) and 4 Mo (2 at 3.24 and 2 at 3.27 Å)", "Co": "5 P (2 at 2.17, 1 at 2.19 and 2 at 2.32 Å), 2 Co at 2.63 Å and 3 Mo (1 at 2.80, 1 at 2.83 and 1 at 2.89 Å)", "P1": "2 Co at 2.17 Å (97° apart) and 4 Mo (2 at 2.46 and 2 at 2.47 Å)", "P2": "3 Co (1 at 2.19 and 2 at 2.32 Å) and 3 Mo (2 at 2.52 and 1 at 2.64 Å)"}, "lowest_mixture_of_other_formulas": [{"formula": "CoP", "space_group": "Pnma", "share_of_atoms": 0.5, "formation_energy_eV_per_atom": -0.505, "structure_is_from": "the Materials Project"}, {"formula": "MoP", "space_group": "P-6m2", "share_of_atoms": 0.5, "formation_energy_eV_per_atom": -0.709, "structure_is_from": "the Materials Project"}], "energy_above_that_mixture_meV_per_atom": 19}, "notes_on_the_results": {"notes": ["Through its 7 P, Mo shares faces with 2 Mo and 1 Co, edges with 4 Mo and 2 Co, and corners with 4 Mo and 10 Co. Through its 5 P, Co shares a face with 1 Mo, edges with 2 Mo and 4 Co, and corners with 10 Mo.", "The crystal lies 32 meV per atom above another structure of this formula, one from the Materials Project in space group P6_3/mmc. That structure has a formation energy of −0.620 eV per atom and 13.1 Å³ per atom, and is listed with 8 atoms in its primitive cell. On its own mesh of k-points, that structure's gap is zero in r²SCAN.", "No lower state came from starting with parallel or opposed spins.", "It has no gap, as the valence and conduction bands overlap, by at least 0.67 eV."]}, "run_times": {"relaxation_and_ground_state": ["The learned potential PET-OMat, first guess at the structure, which DFT may not use (16 atoms): 11 s on 4 vCPUs (AMD EPYC).", "r²SCAN single point, 4 runs (16 atoms): from 10 s (160 k-points, light settings) to 14 s (48 k-points, spin-polarised) on 4 vCPUs (AMD EPYC), summing to 48 s.", "r²SCAN single point, 9 runs: from 7 s (16 atoms, 160 k-points, spin-polarised, light settings) to 64 s (32 atoms, 108 k-points, spin-polarised, light settings) on 16 vCPUs, summing to 3.8 min.", "r²SCAN relaxation (16 atoms, 216 k-points, 6 steps): 20 s on 16 vCPUs (Intel Xeon).", "r²SCAN single point with band energies, 3 runs (16 atoms, 240 k-points): from 15 s (bands at 30 k-points) to 42 s (bands at 617 k-points) on 16 vCPUs (Intel Xeon), summing to 78 s.", "r²SCAN single point with band energies (16 atoms, 240 k-points, bands at 15 k-points): 15 s on 4 vCPUs (AMD EPYC).", "Together these used 92 vCPU-minutes."]}}